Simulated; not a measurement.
{"formula": "LaAsP", "space_group": "P2_1/c", "property": "orbital make-up of the electronic states", "method": {"name": "r²SCAN, with Löwdin's projections of the states", "program": "our DFT code", "known_error": "In our tests on 61 crystals, our DFT code and VASP agreed within 0.05 eV on a centre and 1 point on a share nine times in ten, but another choice of orbitals often changes a share by 10 to 60% of itself, and typically moves a centre by 0.1 eV, or by 0.3 for an early metal's d and 0.7 for a metal's p."}, "notes": ["Our DFT code projects the states on free atoms' orbitals, made orthogonal by Löwdin's method, and our own script averages over energy, so counts and shares are approximate.", "A shell's centre is the mean energy of the middle 80% of its filled states, over all its element's atoms, and its marks are the means around their 10% and 90% points. Its count includes its share of the bonds, so a formally empty shell has one too.", "Energies are from the valence-band top, and states are counted down to −12 eV, or −17 for La 5d, As 4s, As 4p and P 3p. A shell may have gaps between its marks, so its centre is a mean and needn't be a level. Weight in a distant band can pull a mark far out, and the centre too.", "The shares of the highest filled and the lowest empty state are means over any states that are degenerate with them. Those within 0.3 eV can differ, since a flatter band nearby can outweigh that state.", "The rest of the states lies in shells that aren't named, such as most elements' outer s, or in no orbital, as between the atoms. Most metals' empty p shells aren't projected on, so their neighbours' counts and shares take in part of that weight.", "The d shell of La is wide enough to take in part of the neighbours' states, so its weight in the filled states can be too high.", "The f shell of La is empty in the free atom, so its count is mixed in from other states, and its weight in the filled states depends much on the projection.", "r²SCAN puts the empty f levels of La too low, so their share of the lowest empty states can be too high."], "caution": "The crystal's structure or ground state is in some doubt; see the notes after the results.", "structure": {"cell": {"a": 4.172, "b": 6.858, "c": 10.583, "beta": 106.2}, "sites": [["La", "4e", 0.0884, 0.1782, 0.3582], ["As", "4e", 0.2857, 0.627, 0.4496], ["P", "4e", 0.4701, 0.1575, 0.668]], "relaxed_in": "r²SCAN", "starting_structure": "a calculated one, made by putting other elements into a structure from the Materials Project or the Crystallography Open Database and relaxing it with the learned potential PET-OMat"}, "values": {"filled_shells": {"La 5d": {"electrons_per_atom": 2.0, "centre_eV": null, "lower_mark_eV": null, "upper_mark_eV": -0.8}, "La 4f": {"electrons_per_atom": 0.2, "centre_eV": -1.69, "lower_mark_eV": -5.3, "upper_mark_eV": -0.5}, "As 4s": {"electrons_per_atom": 1.6, "centre_eV": -10.69, "lower_mark_eV": -12.8, "upper_mark_eV": -5.6}, "As 4p": {"electrons_per_atom": 3.4, "centre_eV": -3.08, "lower_mark_eV": null, "upper_mark_eV": -0.9}, "P 3p": {"electrons_per_atom": 3.7, "centre_eV": -2.42, "lower_mark_eV": -5.6, "upper_mark_eV": -0.9}}, "shares_within_0.3_eV_of_the_valence_band_top_percent": {"P 3p": 38, "As 4p": 32, "La 5d": 16, "La 4f": 7, "As 4s": 4, "the rest": 4}, "shares_within_0.3_eV_of_the_conduction_band_bottom_percent": {"La 5d": 58, "As 4p": 23, "La 4f": 6, "P 3p": 6, "As 4s": 1, "the rest": 6}, "shares_of_the_highest_filled_state_percent": {"As 4p": 36, "P 3p": 30, "La 5d": 17, "La 4f": 10, "As 4s": 4, "the rest": 2}, "shares_of_the_lowest_empty_state_percent": {"La 5d": 63, "As 4p": 25, "La 4f": 4, "P 3p": 2, "As 4s": 1, "the rest": 6}}, "ground_state": {"method": "r²SCAN", "program": "our DFT code", "energy_above_hull_meV_per_atom": 29, "magnetic_order": "none"}, "notes_on_the_results": {"notes": ["Part of La 5d lies far down, among the s bands, which pull its lower mark down to −9.8 eV, and can pull its centre too, which comes out at −2.91 eV, so neither is given as a value.", "Part of As 4p lies far down, among the s bands, which pull its lower mark down to −7.7 eV, so that isn't given as a value.", "The remaining notes are on the crystal's structure and ground state.", "In r²SCAN, a gap as narrow as this crystal's is often half the real one, or less."]}, "run_times": {"this_property": ["Our DFT code, r²SCAN single point with density of states (12 atoms, 105 k-points, 672-point k-mesh for the density of states): 31 s on 16 vCPUs (AMD EPYC)."]}}